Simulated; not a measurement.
{"formula": "Rb2NpF8", "space_group": "I4/mmm", "property": "effective masses", "method": {"name": "r²SCAN without spin–orbit coupling or phonons, as the bare bands' conductivity masses, averaged over each edge's carriers at 300 K", "program": "The DFT code and BoltzTraP2 26.3.1"}, "notes": ["A carrier's mass is the harmonic mean over directions.", "The distance to the next band is the least at one k-point, among the states within 0.1 eV of the edge.", "A density-of-states mass is that of one band with both spins which would hold as many carriers.", "The moments are held in their order, which a real crystal may have lost at 300 K. Another order, even of nearly the same energy, can halve or double a heavy mass.", "Values are capped at 50 mₑ. A heavier mass is only rough, and the interpolation's noise can make it far too light.", "In reality an actinide's 5f bands are much changed by spin–orbit coupling and by correlation, which are left out, so the figures for any edge that is made of them are only a rough guide.", "Coordinates of k are in the reciprocal axes of the conventional cell.", "The remaining notes are on the crystal's structure and ground state.", "A partly filled 5f shell has several states in r²SCAN, and a calculation can end in one that is up to 0.1 eV per atom above the lowest, with another gap and another ranking of the magnetic orders.", "The ground state's moments on neptunium are the spins alone, without the orbital moments that spin–orbit coupling brings. The real moments on neptunium, and their order, may be quite different, or they may vanish.", "r²SCAN puts the filled 5f levels of neptunium too high and the empty ones too low, so the real gap may be much wider than r²SCAN's, as it was by 1.5 to 2 eV in our tests of three dioxides.", "With spin–orbit coupling a gap in r²SCAN is usually too narrow, so it needn't be nearer the real one than the gap without.", "r²SCAN can choose the wrong magnetic order, or give one to a crystal that really has none."], "caution": "Some of these results are doubtful; see the notes after them.", "values": {"electron_mass_mₑ": "over 50", "electron_masses_by_direction_mₑ": {"in the ab plane": "over 50", "along c": "over 50"}, "electron_density_of_states_mass_mₑ": 30, "effective_density_of_conduction_states_at_300_K_per_cm3": 4e+21, "conduction_bottom_at": "zone-boundary point k = (0.5, 0.5, 0)", "distance_to_the_next_conduction_band_of_its_spin_eV": 0.0, "distance_to_the_conduction_bottom_of_the_other_spin_eV": 0.76, "hole_mass_mₑ": "over 50", "hole_masses_by_direction_mₑ": {"in the ab plane": "over 50", "along c": "over 50"}, "hole_density_of_states_mass_mₑ": 18, "effective_density_of_valence_states_at_300_K_per_cm3": 1.9e+21, "valence_top_at": "zone-boundary point k = (0, 0, 1)", "distance_to_the_next_valence_band_of_its_spin_eV": 1.32, "distance_to_the_valence_top_of_the_other_spin_eV": 1.42}, "structure": {"cell": {"a": 6.645, "c": 10.937}, "sites": [["Rb", "4d", 0, 0.5, 0.25], ["Np", "2a", 0, 0, 0], ["F", "16m", 0.1839, 0.1839, 0.1116]], "relaxed_in": "r²SCAN", "starting_structure": "a calculated one, made by putting other elements into a structure from the Materials Project or the Crystallography Open Database and relaxing it with the learned potential PET-OMat"}, "ground_state": {"method": "r²SCAN", "program": "dft", "energy_above_hull_meV_per_atom": 0, "magnetic_order": "ferromagnetic", "kind_of_order_is_decided_in_this_method": false}, "notes_on_the_results": {"notes": ["Electrons, whose edge lies at the zone-boundary point k = (0.5, 0.5, 0): 230 mₑ in the ab plane and 140 along c, with a harmonic mean of 190. Their density-of-states mass, that of one band with both spins which would hold as many carriers as all their valleys do, is 29.6 mₑ. At the edge's own wavevector, the next band of its spin lies 0.04 eV higher. Among the states within 0.1 eV of the edge, that vertical distance falls to zero. The other spin's edge lies about 0.76 eV higher.", "Holes, whose edge lies at the zone-boundary point k = (0, 0, 1): 220 mₑ in the ab plane and 87 along c, with a harmonic mean of 150. Their density-of-states mass, that of one band with both spins which would hold as many carriers as all their valleys do, is 18.2 mₑ. At the edge's own wavevector, the next band of its spin lies 1.44 eV lower. Among the states within 0.1 eV of the edge, that vertical distance falls to about 1.32 eV. The other spin's edge lies about 1.42 eV lower.", "The gap of these bands, 0.89 eV, is well under HSE06's, 3.26, so their edges may be other states than the real ones, or have other shapes.", "The remaining notes are on the crystal's structure and ground state.", "The magnetic order is undecided, since the lowest states are too close to rank with confidence."], "on_the_method": {"known_error": "We have no test on magnets or on bands as narrow as its electrons' and holes', whose masses depend strongly on the functional, and whose real carriers often hop as small polarons."}}, "run_times": {"this_property": ["r²SCAN single point with band energies, 4 runs (11 atoms, 200 k-points, spin-polarised): from 14 s (bands at 46 k-points) to 37 s (bands at 320 k-points) on 16 vCPUs, summing to 95 s.", "BoltzTraP2, band interpolation and Boltzmann transport (11 atoms, 4 bands, 40 irreducible k-points): 5 s on 4 vCPUs (Intel Xeon).", "Together these used 26 vCPU-minutes."]}}